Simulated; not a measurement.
{"formula": "AgMnP2O7", "space_group": "P2_1/c", "property": "band gap", "method": {"name": "HSE06, without phonons or spin–orbit coupling", "program": "dft", "known_error": "In our tests on 44 magnetic insulators of 3d metals, HSE06 missed the measured gap, mostly an edge of absorption, by 0.7 eV on average, and was usually too wide."}, "notes": ["Excitations within a partly filled d shell can absorb light far below this gap.", "The remaining notes are on the crystal's structure and ground state.", "r²SCAN+U can choose the wrong magnetic order, or give one to a crystal that really has none."], "caution": "The crystal's structure or ground state is in some doubt; see the notes after the results.", "structure": {"cell": {"a": 7.321, "b": 8.099, "c": 9.642, "beta": 113.3}, "sites": [["Ag", "4e", 0.2103, 0.025, 0.1903], ["Mn", "4e", 0.2374, 0.0069, 0.7485], ["P", "4e", 0.1719, 0.7055, 0.9605], ["P", "4e", 0.4226, 0.2392, 0.0379], ["O", "4e", 0.0419, 0.5775, 0.8505], ["O", "4e", 0.1276, 0.6163, 0.4108], ["O", "4e", 0.1844, 0.6865, 0.122], ["O", "4e", 0.2942, 0.199, 0.8731], ["O", "4e", 0.3183, 0.143, 0.6002], ["O", "4e", 0.3867, 0.6629, 0.9609], ["O", "4e", 0.4947, 0.0823, 0.1345]], "relaxed_in": "r²SCAN+U (U = 1.7 eV on Mn)", "starting_structure": "a guess, made by putting other elements into another crystal's structure, and relaxing or resizing it with learned potentials"}, "values": {"band_gap_eV": 2.81, "gap_type": "direct", "valence_top_at": "Γ", "conduction_bottom_at": "Γ", "least_direct_gap_eV": 2.81, "sizes_of_the_largest_moments_within_atomic_spheres_μB": {"Mn": 3.36}}, "ground_state": {"method": "r²SCAN+U", "program": "dft", "energy_above_hull_meV_per_atom": 0, "band_gap_eV": 1.25, "magnetic_order": "ferromagnetic", "kind_of_order_is_decided_in_this_method": false}, "notes_on_the_results": {"notes": ["Both edges belong to the majority spin.", "The remaining notes are on the crystal's structure and ground state.", "The magnetic order is undecided, since the lowest states are too close to rank with confidence.", "The gap depends on the order: in r²SCAN+U and on the same k-points, another state, with opposed spins and no net moment, has a gap that is 0.15 eV wider."]}, "run_times": {"this_property": ["HSE06 single point with band energies (44 atoms, 20 k-points, bands at 7 k-points, spin-polarised): 78 s on 32 vCPUs (AMD EPYC)."]}}